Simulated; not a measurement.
{"formula": "Nb2F5", "space_group": "Im-3m", "property": "barrier to an ion's migration", "of": {"ion": "F", "charge": -1, "mechanism": "vacancy", "path": "the easiest"}, "method": {"name": "r²SCAN in a supercell, on paths from nudged elastic bands in the learned potential PET-OMat", "program": "The DFT code, with UPET 0.3.1 and ASE 3.30 for the paths", "known_error": "For halide vacancies in seven simple salts in our tests, plain r²SCAN missed measured barriers by about 0.15 eV on average, and made the fluorides' too low; none of those tests was on a magnet."}, "notes": ["The remaining notes are on the crystal's structure and ground state.", "r²SCAN can choose the wrong magnetic order, or give one to a crystal that really has none."], "caution": "Some of these results are doubtful; see the notes after them.", "values": {"barrier_eV": null}, "structure": {"cell": {"a": 8.202}, "sites": [["Nb", "12e", 0.2404, 0, 0], ["F", "6b", 0, 0.5, 0.5], ["F", "24h", 0, 0.2514, 0.2514]], "relaxed_in": "r²SCAN", "starting_structure": "a measured one from the Crystallography Open Database"}, "ground_state": {"method": "r²SCAN", "program": "dft", "energy_above_hull_meV_per_atom": 0, "magnetic_order": "ferromagnetic", "kind_of_order_is_decided_in_this_method": false}, "notes_on_the_results": {"notes": ["No barrier is given, since with the charge of F as a simple ion, the saddle's supercell has no gap left, so either that isn't its charge or the supercell is too small.", "The search ran in the learned potential PET-OMat, in a supercell of 84 atoms that repeats every 11.6 Å, with the crystal's lattice held. The vacancy is made by removing F⁻, against a uniform background charge.", "As the potential relaxes it, without DFT, the vacancy is lowest at F1. It is 0.40 eV higher at F2.", "Energies are counted from the vacancy's lowest form, and the potential's values, with the same correction for the cell's size, are in brackets. Those values and all of the potential's other figures below come from structures that the potential relaxed and DFT didn't. The vacancy's hop calculated in r²SCAN is one from F1 to F2, of 2.90 Å along ⟨110⟩, with its saddle at 1.37 eV (1.28).", "The potential's own energies, on structures that it relaxed and DFT didn't, give 1.28 eV. Taken as they stand, DFT's give a path in all three directions at 1.37 eV, which includes 0.00 eV for the cell's size, from structures that the potential relaxed and DFT didn't. That figure fails a check, so it may be far off, and doesn't count as a value.", "In the supercell the potential has 1.28 eV for the saddle that limits its own easiest path, and on the same structures, with no atom moved, a second potential, MACE-MPA-0, has 1.18 eV.", "The remaining notes are on the crystal's structure and ground state.", "In r²SCAN, a gap as narrow as this crystal's is often half the real one, or less."]}, "run_times": {"this_property": ["The learned potential PET-OMat, relaxations and nudged elastic bands for a vacancy's hops, then single points of the smaller cell in MACE-MPA-0 (83 atoms, at least 5 paths, minima and saddles relaxed again with 167 atoms): 4.2 min on 16 vCPUs (AMD EPYC).", "The learned potential PET-OMat, finite-difference Hessian to precondition DFT's steps, 2 runs (83 atoms): 63 to 66 s each on 4 vCPUs (AMD EPYC).", "r²SCAN single point, 5 runs (83 atoms, 4 k-points, spin-polarised, charged cell): 15 to 54 s each on 16 vCPUs, summing to 2.8 min.", "Together these used 2.0 vCPU-hours."]}}